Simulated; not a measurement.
{"formula": "ZrTi4N6", "space_group": "Cmcm", "property": "phonon-limited electrical resistivity", "method": {"name": "Harmonic phonons and their coupling to the electrons by linear response in PBEsol, without spin–orbit coupling, and then the Boltzmann equation, whose result our own script scales to the converged plasma energy", "program": "dft", "known_error": "In our tests on 16 compounds, which were without spin–orbit coupling, it gave 0.45 to 1.6 times the measured resistivities, and typically 0.75 times."}, "notes": ["Zr and Ti are ordered here on sites with like surroundings, over which a real sample may mix them at random. The resistivity is the ordered model's. Scattering by disorder is left out, and can far outweigh the phonons', so the disordered alloy's may be many times higher.", "The mesh of phonons stands for a supercell 13 Å wide. The electrons' smearing of 0.4 eV, with which the phonons were calculated, can hide a weak charge-density wave. For the sums over the Fermi surface, the phonons and their coupling were interpolated onto a much denser mesh.", "The resistivity that is given without an axis is the inverse of the conductivity's mean over directions, the mean free path is a mean too, and the plasma energy a root mean square.", "In our tests on 19 superconductors, which were without spin–orbit coupling, λ in PBEsol missed the value inferred from experiment by a factor of 1.4 on average.", "It's in PBEsol since the DFT code's linear response in r²SCAN, as we've set it up, could have outlasted the time that we give a run."], "caution": "Some of these results are doubtful; see the notes after them.", "structure": {"cell": {"a": 2.974, "b": 9.845, "c": 15.167}, "sites": [["Zr", "4c", 0, 0.1503, 0.25], ["Ti", "8f", 0, 0.1025, 0.6331], ["Ti", "8f", 0, 0.3655, 0.5462], ["N", "4a", 0, 0, 0], ["N", "4c", 0, 0.8118, 0.25], ["N", "8f", 0, 0.2689, 0.0852], ["N", "8f", 0, 0.46, 0.6626]], "relaxed_in": "r²SCAN", "starting_structure": "a calculated one from the Alexandria database"}, "values": {"resistivity_300K_microohm_cm": 74, "resistivity_by_axis_300K_microohm_cm": {"a": 45, "b": 75, "c": 190}, "resistivity_rise_300K_percent_per_K": 0.45, "resistivity_77K_microohm_cm": 5.6, "resistivity_of_8nm_wire_along_best_of_three_axes_300K_microohm_cm": 59, "current_weighted_mean_free_path_300K_nm": 2.9, "drude_lifetime_300K_fs": 6.3, "electronic_thermal_conductivity_by_wiedemann_franz_300K_W_per_m_K": 9.9, "plasma_energy_eV": 3.2, "plasma_energy_by_axis_eV": {"a": 4.1, "b": 3.3, "c": 1.9}, "root_mean_square_fermi_speed_1e6_m_per_s": 0.33, "states_of_both_spins_at_fermi_level_per_eV_per_atom": 0.36, "electron_phonon_coupling_lambda": 0.79, "transport_electron_phonon_coupling": 0.87, "phonon_energy_below_which_half_of_the_transport_coupling_lies_meV": 34, "phonon_energy_below_which_half_of_the_resistivity_at_77K_lies_meV": 18}, "ground_state": {"method": "r²SCAN", "program": "dft", "energy_above_hull_meV_per_atom": 0, "magnetic_order": "none"}, "notes_on_the_results": {"notes": ["The values aren't for the structure given, but for the one to which it relaxes again in PBEsol, where its volume is 2.1% smaller.", "In μΩ cm, the resistivity is 1207 times the transport coupling, λ_tr, over the square of the plasma energy in eV, times 0.82 for how fully 300 K excites the phonons, and times 0.91 for the rest: the current favours the states that scatter least, and the bands change within kT of the Fermi level. The rise with temperature and the value at 77 K are by Ziman's formula, which at 77 K lay 10 to 80% above the full Boltzmann equation in our tests.", "The mean free path is so short that a real crystal's resistivity would begin to saturate, below the value given. The wire is a square one along a, the best of three directions at right angles, whose walls scatter every electron diffusely. Wires in other directions may differ: in our two tests on cubic metals, they gave up to 7% more in NiAl, and about twice as much in ReO₃.", "The mean free path isn't scaled to the converged plasma energy, and its convergence with the mesh for the Fermi surface wasn't checked. With an eighth of the points on the mesh for the Fermi surface, the resistivity comes out 1% lower, and the wire's differs by 1%. The full mesh's density of states is within 3% of the converged one. The phonons' own mesh wasn't refined. At q = (0, 0, 0.5), q = (0, 1, 0.5) and q = (0.5, 0.5, 0.5) in the reciprocal axes of the cell that is given, where a distortion would double the primitive cell, the phonons are merely interpolated, so an instability there could be missed."]}, "run_times": {"this_property": ["PBEsol single point (22 atoms, 48 k-points): 15 s on 4 vCPUs (Intel Xeon).", "PBEsol single point (22 atoms, 480 k-points): 11 s on 16 vCPUs (AMD EPYC).", "PBEsol relaxation (22 atoms, 216 k-points, 6 steps): 30 s on 16 vCPUs (AMD EPYC).", "PBEsol DFPT electron–phonon coupling with its ground state, Boltzmann resistivity and Eliashberg equations (22 atoms, 324 k-points, 12-point q-mesh, 2,592-point fine k- and q-mesh): 2.4 h on 60 vCPUs (Intel Xeon).", "Together these used 147 vCPU-hours."]}}